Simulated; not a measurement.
{"formula": "Y3Ag4AsS8", "space_group": "R-3m", "property": "infrared spectrum", "method": {"name": "r²SCAN, from the harmonic vibrations at Γ and the Born charges", "program": "dft", "known_error": "In our tests of r²SCAN on 200 measured infrared and Raman lines of 41 crystals, half of the frequencies were within 1.6% and nine in ten within 7%, soft ones worst, but no intensity was compared with a measurement."}, "notes": ["By symmetry, the optical modes are 3A1g + 4Eg, seen in Raman spectra alone; 8A2u + 11Eu, seen in infrared spectra alone; and 3A1u + A2g, seen in neither.", "Only a few kinds of bond are examined in naming a mode's motion, so it may also stretch others.", "The lines are at their harmonic, transverse frequencies, and a negative one is imaginary. Stability away from Γ wasn't calculated. Intensities are areas, averaged over directions and for a mole of the formula as it's written. A relative one has the largest as 100, and is null where symmetry forbids the line. Brackets give the direction of the field that is absorbed. Only the main shares of the kinetic energy are given.", "The remaining notes are on the crystal's structure and ground state.", "r²SCAN puts Cu's and Ag's filled d levels too high, so such a compound's gap is typically 0.6 to 1.1 eV too narrow, and can close."], "caution": "Some of these results are doubtful; see the notes after them.", "values": {"infrared_active_lines": 19, "strongest_line_cm-1": null, "as_calculated_for_the_unstable_structure": {"strongest_line_cm-1": null, "its_intensity_km_per_mol": null, "total_intensity_km_per_mol": 10280, "highest_polar_longitudinal_frequency_cm-1": 291, "lines": [{"frequency_cm-1": -99, "symmetry": "Eu (⊥ c)", "relative_intensity": 100, "raman_active": false, "kinetic_energy": "S 53%, As 26%", "motion": "stretches Ag–S"}, {"frequency_cm-1": -67, "symmetry": "A2u (∥ c)", "relative_intensity": 15, "raman_active": false, "kinetic_energy": "S 46%, Ag 27%, Y 16%", "motion": "stretches Ag–S"}, {"frequency_cm-1": 23, "symmetry": "Eu (⊥ c)", "relative_intensity": 0, "raman_active": false, "kinetic_energy": "Ag 79%"}, {"frequency_cm-1": 30, "symmetry": "A1u", "relative_intensity": null, "raman_active": false, "kinetic_energy": "Ag 91%"}, {"frequency_cm-1": 41, "symmetry": "A2u (∥ c)", "relative_intensity": 0, "raman_active": false, "kinetic_energy": "Ag 96%"}, {"frequency_cm-1": 43, "symmetry": "Eu (⊥ c)", "relative_intensity": 0, "raman_active": false, "kinetic_energy": "Ag 92%"}, {"frequency_cm-1": 52, "symmetry": "Eu (⊥ c)", "relative_intensity": 1, "raman_active": false, "kinetic_energy": "Ag 75%"}, {"frequency_cm-1": 56, "symmetry": "Eu (⊥ c)", "relative_intensity": 1, "raman_active": false, "kinetic_energy": "Ag 60%, Y 28%"}, {"frequency_cm-1": 56, "symmetry": "A2u (∥ c)", "relative_intensity": 0, "raman_active": false, "kinetic_energy": "Ag 86%"}, {"frequency_cm-1": 91, "symmetry": "Eu (⊥ c)", "relative_intensity": 6, "raman_active": false, "kinetic_energy": "Y 59%, Ag 27%"}, {"frequency_cm-1": 93, "symmetry": "A2u (∥ c)", "relative_intensity": 1, "raman_active": false, "kinetic_energy": "As 37%, S 30%, Y 23%"}, {"frequency_cm-1": 94, "symmetry": "A1u", "relative_intensity": null, "raman_active": false, "kinetic_energy": "Y 79%"}, {"frequency_cm-1": 109, "symmetry": "Eu (⊥ c)", "relative_intensity": 8, "raman_active": false, "kinetic_energy": "Y 47%, S 35%, As 16%"}, {"frequency_cm-1": 112, "symmetry": "A2u (∥ c)", "relative_intensity": 0, "raman_active": false, "kinetic_energy": "Ag 34%, S 29%, As 24%"}, {"frequency_cm-1": 158, "symmetry": "Eg", "relative_intensity": null, "raman_active": true, "kinetic_energy": "S 100%", "motion": "stretches Ag–S"}, {"frequency_cm-1": 167, "symmetry": "Eu (⊥ c)", "relative_intensity": 0, "raman_active": false, "kinetic_energy": "Y 39%, S 30%, As 24%"}, {"frequency_cm-1": 189, "symmetry": "A2u (∥ c)", "relative_intensity": 3, "raman_active": false, "kinetic_energy": "Y 54%, S 35%"}, {"frequency_cm-1": 198, "symmetry": "A1g", "relative_intensity": null, "raman_active": true, "kinetic_energy": "S 100%", "motion": "stretches Ag–S and Y–S"}, {"frequency_cm-1": 206, "symmetry": "Eg", "relative_intensity": null, "raman_active": true, "kinetic_energy": "S 100%", "motion": "stretches Ag–S and Y–S"}, {"frequency_cm-1": 208, "symmetry": "Eu (⊥ c)", "relative_intensity": 66, "raman_active": false, "kinetic_energy": "S 72%, Y 28%", "motion": "stretches Y–S"}, {"frequency_cm-1": 212, "symmetry": "Eg", "relative_intensity": null, "raman_active": true, "kinetic_energy": "S 100%", "motion": "stretches Ag–S and Y–S"}, {"frequency_cm-1": 215, "symmetry": "A2g", "relative_intensity": null, "raman_active": false, "kinetic_energy": "S 100%", "motion": "stretches Ag–S and Y–S"}, {"frequency_cm-1": 222, "symmetry": "A1g", "relative_intensity": null, "raman_active": true, "kinetic_energy": "S 100%", "motion": "stretches Ag–S"}, {"frequency_cm-1": 233, "symmetry": "A1u", "relative_intensity": null, "raman_active": false, "kinetic_energy": "S 84%, Y 15%", "motion": "stretches Y–S and Ag–S"}, {"frequency_cm-1": 248, "symmetry": "Eu (⊥ c)", "relative_intensity": 1, "raman_active": false, "kinetic_energy": "S 63%, Y 30%", "motion": "stretches Y–S"}, {"frequency_cm-1": 249, "symmetry": "A2u (∥ c)", "relative_intensity": 23, "raman_active": false, "kinetic_energy": "S 58%, Y 35%", "motion": "stretches Y–S"}, {"frequency_cm-1": 264, "symmetry": "Eu (⊥ c)", "relative_intensity": 2, "raman_active": false, "kinetic_energy": "S 87%", "motion": "stretches Y–S and Ag–S"}, {"frequency_cm-1": 271, "symmetry": "A2u (∥ c)", "relative_intensity": 0, "raman_active": false, "kinetic_energy": "S 67%, Y 31%", "motion": "stretches Y–S"}, {"frequency_cm-1": 290, "symmetry": "A1g", "relative_intensity": null, "raman_active": true, "kinetic_energy": "S 100%", "motion": "stretches Ag–S and Y–S"}, {"frequency_cm-1": 298, "symmetry": "Eg", "relative_intensity": null, "raman_active": true, "kinetic_energy": "S 100%", "motion": "stretches Ag–S and Y–S"}]}}, "structure": {"cell": {"a": 7.889, "c": 18.601}, "sites": [["Ag", "3a", 0, 0, 0], ["Ag", "9e", 0.5, 0, 0], ["Y", "9d", 0.5, 0, 0.5], ["As", "3b", 0, 0, 0.5], ["S", "6c", 0, 0, 0.2464], ["S", "18h", 0.1607, 0.8393, 0.5789]], "relaxed_in": "r²SCAN", "starting_structure": "a calculated one from the Alexandria database"}, "ground_state": {"method": "r²SCAN", "program": "dft", "energy_above_hull_meV_per_atom": 72, "magnetic_order": "none"}, "notes_on_the_results": {"notes": ["The mode at 99i cm⁻¹ would give the strongest line if its frequency were real. No line or strength counts as a value, since the structure is unstable.", "The Born charges, as means over directions and each element's atoms, are 1.63 for Ag, 3.86 for Y, 5.61 for As and −2.96 for S. A line's dipole needn't follow from the mean Born charges, since their principal values run from 1.09 to 2.21 for Ag, from 2.14 to 5.39 for Y, from 3.96 to 6.43 for As and from −4.49 to −2.07 for S.", "An imaginary frequency means that in r²SCAN the crystal would distort along that vibration. Moving the atoms along the vibration at 99i cm⁻¹ would lower the space group to Cm or C2, or further, depending on how its components are combined."]}, "run_times": {"this_property": ["r²SCAN DFPT Γ-point phonons, permittivity and Born charges with their ground state (16 atoms, 4×4×4 k-mesh, 6×6×6 k-mesh for the density and further k-points of its own for the field's response): 1.9 min on 16 vCPUs (Intel Xeon)."]}}